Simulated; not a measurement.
{"formula": "ZrCoIrGa", "space_group": "F-43m", "property": "Bader charges", "method": {"name": "r²SCAN, with Bader's analysis of the density", "program": "our DFT code", "known_error": "In our tests on over 100 crystals, our DFT code's and VASP's mean charges of an element differed by 0.01 e in the median, and by about 0.3 e at most, in perchlorates, where our DFT code's match a calculation with all the electrons."}, "notes": ["A Bader charge is not an oxidation state: in a salt it's usually smaller, and in an alloy it also counts how the atoms share the space.", "Our own script averages the atoms' charges, and gives any maximum of the density on a bond between two like atoms of a non-metal or metalloid to those atoms.", "Electrons between the atoms, as in an electride, count as an atom's unless the density has a maximum there.", "The values leave out spin–orbit coupling.", "The remaining notes are on the crystal's structure and ground state.", "r²SCAN puts the magnetic metals Cr, Fe and Co too low in energy beside many of their compounds, so one that has been made can seem unstable, most of all where that element is among its competing phases.", "r²SCAN can give a metal moments that are too large, or that the real one lacks, and can choose the wrong order."], "values": {"mean_charges_e": {"Zr": 1.64, "Co": -0.21, "Ir": -1.72, "Ga": 0.29}, "mean_basin_volumes_Å3": {"Zr": 12.1, "Co": 13.3, "Ir": 21.9, "Ga": 13.0}}, "structure": {"cell": {"a": 6.229}, "sites": [["Zr", "4a", 0, 0, 0], ["Co", "4c", 0.25, 0.25, 0.25], ["Ir", "4d", 0.75, 0.75, 0.75], ["Ga", "4b", 0.5, 0.5, 0.5]], "relaxed_in": "r²SCAN", "starting_structure": "a calculated one from the Open Quantum Materials Database"}, "ground_state": {"method": "r²SCAN", "program": "our DFT code", "energy_above_hull_meV_per_atom": 35, "magnetic_order": "antiferromagnetic"}, "run_times": {"this_property": ["Our DFT code, r²SCAN single point with Bader charges (8 atoms, 720 k-points, spin-polarised): 1.9 min on 4 vCPUs (Intel Xeon)."]}}